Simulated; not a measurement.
{"fragment": "SiH4", "formula": "SiH4", "covered_by": "Si*, 3 in the cell, or 2.6 a nm²", "face": "NiSi(111)", "about": "Part of a network of reactions for the thermal atomic layer deposition of NiSi on itself. The slab was cut from the crystal at rev-vdW-DF2's lattice (a = 5.156, b = 3.364, c = 5.600 Å), and is 8.2 Å thick, with its lowest 57% of atoms held and Ni and Si outermost. In rev-vdW-DF2 it had the lowest surface energy, by only 1 to 3%, of 39 endings of 9 low-index faces that aren't polar, each in its smallest cell, at chemical potentials midway between those of the film's equilibria with its two neighbouring solids. In rev-vdW-DF2's tests of this slab with Cl, CO and an adatom, a finer k-mesh than the energies' moved an energy of adsorption by up to 0.01 eV (0.8%), a wider cell (where the site was the same) by 0.009 eV (0.7%), and more held layers by 0.03 eV (2.3%), where the percentages are of those energies' mean size.", "method": "Plane-wave PAW DFT in our DFT code. rev-vdW-DF2 made the structures and vibrations, from starts that learned potentials proposed, and r²SCAN+rVV10, optB88-vdW and RPBE are single points on those structures. optB88-vdW is close kin to rev-vdW-DF2, so their agreement shows little. RPBE has no dispersion, so it binds large fragments too weakly, to the slab and to each other. A star marks what is adsorbed. Energies are electronic, with no zero-point energy unless they say so. PET-MAD ran with D3 dispersion. The slab is Ni42Si48, with its lowest 51 atoms held, in a cell of 1.16 nm² by 27.5 Å, with a dipole correction. Its k-mesh is 2×2 shifted for structures and 3×3 shifted for energies, which are extrapolated from a Gaussian smearing of 0.2 eV. Each energy had a search for lower electronic states. rev-vdW-DF2's also tested for a magnet, and the other methods have spin only where it found one. In a bond or a structure the slab's atoms are marked (s) and the layer's (l), and z is from the slab's highest atom under the layer alone. Atoms count as bonded within 1.22 times the sum of their covalent radii plus 0.1 Å, and hollows of different stacking aren't told apart. Wavenumbers are with the slab held still, so by the reduced mass the stretch of a bond to one of its atoms is too low, by up to about half where that atom is much the lighter. The layer is held still too, so the stretch of a heavy atom's bond to one of its light atoms can be several times too low. The layer serves as the surface. Its atoms stay near their places in the lowest arrangement found in which all touch the slab, and none of the slab's moves by over about 1.8 Å. Each energy is taken against that layer alone. Whatever the equation names is added to the whole layer. Whether such a layer would form, or last at a process's temperature, isn't tested here.", "the_layer_alone_in_rev-vdW-DF2": {"copies_by_their_bonds": {"Si to 2 Ni and 3 Si": 3}}, "known_errors": ["Against 9 binding energies of H, O and small molecules on Ru, Rh and Ir, derived from measurements, the mean absolute error was 0.33 eV (29% of the mean size) in rev-vdW-DF2, 0.49 (43%) in r²SCAN+rVV10, 0.33 (29%) in optB88-vdW and 0.29 (25%) in RPBE. In rev-vdW-DF2, all of them were too strong. RPBE's error is mostly that of NH₃ and two alkanes, which it binds too weakly or not at all. In rev-vdW-DF2, 7 differences between them of over 0.2 eV (0.61 on average) were 25% off, and 100% had the right sign. So rev-vdW-DF2 missed our pass mark (0.2 eV and 25%, with differences under 50% off and 85% right in sign). Trends between faces are barely tested. No measured case had a halogen, a precursor or a large ligand, or was on Mo or a compound.", "That check is of clean faces. Among spectators only two values were checked, water's binding among O on Ru and CO's barrier to burning among O on Rh (with 0.44 of a layer, against the measured 0.5), and the mean absolute error was 0.18 eV (20% of the mean size) in rev-vdW-DF2, 0.33 (37%) in r²SCAN+rVV10, 0.18 (21%) in optB88-vdW and 0.27 (30%) in RPBE. These are too few for a pass.", "A lower arrangement may exist. A fragment that is no step's reactant has seldom had such a start.", "Of 161 random states and tops on covered faces, a search twice as long from another seed found one lower by over 0.1 eV for 29 (18%), by 1.12 eV at most, and only a higher one for 25. It found one for 1 of the 2 that had none.", "In 14 random cases with no spin in the narrower cells, VASP's r²SCAN+rVV10 gave the saddles' heights over their two ends within 0.008 eV of this program's on average (1.0% of their mean size), and 0.04 eV at worst."], "search": "The learned potential PET-MAD relaxed 32 starts, and then 16 changes to the lowest. The starts brought the free molecule down onto the layer, so a lower form may lie behind a barrier. Another learned potential relaxed the lowest again, with more starts. DFT relaxed 5 of the proposed structures.", "reaction": "SiH4(g) → SiH4*", "its_energy_eV": {"covered": {"rev-vdW-DF2": -0.23, "r²SCAN+rVV10": -0.23, "optB88-vdW": -0.29, "RPBE": 0.11, "range": "0.40 eV, 186% of their mean size (0.06 eV without RPBE)", "signs": "differ, but only by RPBE's"}, "clean": {"rev-vdW-DF2": -0.27, "r²SCAN+rVV10": -0.28, "optB88-vdW": -0.31, "RPBE": 0.13}}, "rise_from_the_clean_face_eV": {"rev-vdW-DF2": 0.04, "r²SCAN+rVV10": 0.06, "optB88-vdW": 0.02, "RPBE": -0.02, "range": "0.08 eV, of values near zero (0.04 eV without RPBE)", "signs": "too near zero to tell"}, "in_rev-vdW-DF2": {"bonded": "no bond to the slab", "bonded_on_the_clean_face": "no bond to the slab", "bonds_to_the_slab_Å": "none, and the nearest contact is 3.16 Å", "own_bonds_Å": {"Si1–H2": 1.49, "Si1–H3": 1.49, "Si1–H4": 1.49, "Si1–H5": 1.49}, "bader_charge_e": -0.02, "bader_charges_e": {"Si1": 2.61, "H2": -0.66, "H3": -0.66, "H4": -0.65, "H5": -0.66}, "work_function_eV": {"the_layer_alone": 4.85, "with_it": 4.8}, "wavenumbers_cm-1": "34 37 56 66 121 133 873 876 877 939 940 2155 2161 2172 2177", "structure_Å": "Si1 0.00 0.00 3.39; H2 -0.91 1.14 3.11; H3 -0.61 -1.26 2.87; H4 0.22 -0.12 4.86; H5 1.31 0.23 2.71"}, "run_times": ["a search for a fragment's layers with the learned potential PET-MAD (111 atoms): 1,681 s on 16 vCPUs (AMD EPYC).", "anneals by molecular dynamics, and relaxations with a learned potential, and not DFT (93 atoms): 109 s on one shared H100.", "relaxations with a learned potential, and not DFT, 2 runs (93 to 98 atoms): 1 to 13 s each on one shared H100.", "rev-vdW-DF2 relaxation of a slab in our DFT code, 7 runs (93 to 98 atoms): 56 to 701 s each on 16 vCPUs (AMD EPYC, Intel Xeon).", "rev-vdW-DF2 single point on a slab in our DFT code, with a search for lower electronic states, 4 runs (93 to 98 atoms): 30 to 416 s each on 16 vCPUs (AMD EPYC, Intel Xeon).", "a search for a fragment's poses with the learned potential PET-MAD (98 atoms): 363 s on 16 vCPUs (Intel Xeon).", "r²SCAN+rVV10 single point on a slab in our DFT code, with a search for lower electronic states, 2 runs (93 to 98 atoms): 176 to 434 s each on 16 vCPUs (Intel Xeon).", "optB88-vdW single point on a slab in our DFT code, with a search for lower electronic states, 2 runs (93 to 98 atoms): 59 to 75 s each on 16 vCPUs (AMD EPYC).", "RPBE single point on a slab in our DFT code, with a search for lower electronic states, 2 runs (93 to 98 atoms): 44 to 58 s each on 16 vCPUs (AMD EPYC, Intel Xeon).", "rev-vdW-DF2 force constants of an adsorbate by finite differences in our DFT code (98 atoms): 1,293 s on 16 vCPUs (Intel Xeon)."]}